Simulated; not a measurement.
{"formula": "La5Sb4S", "space_group": "Immm", "property": "Mössbauer parameters", "of": {"nucleus": "121Sb"}, "method": {"name": "r²SCAN+rVV10", "program": "dft", "known_error": "In our tests its isomer shifts missed 16 measured ones by 0.5 mm/s on average, and its quadrupole couplings missed 83 measured ones of various elements, three of them Sb's, by 10% in the median."}, "notes": ["The parameters are for atoms at rest. Velocities are for the γ ray of 37.13 keV. The coupling is eQVzz, for the ground level's tabulated quadrupole moment Q of −543 mb (Stone, IAEA, INDC(NDS)-0833, 2021). A site's number counts its element's sites in the structure's order.", "The isomer shift is against InSb, from the density at the nucleus by a straight line that is fitted to the measured shifts of 16 sites. In our tests that line put InSb itself at +0.47 mm/s, and not at zero. How well it ranks similar crystals hasn't been tested.", "Spin–orbit coupling is left out, which can move the gradients at and beside Sb. In our tests it moved some heavy elements' by next to nothing, and Bi's in Bi₂Se₃ by over half."], "caution": "Some of these results are doubtful; see the notes after them.", "structure": {"cell": {"a": 4.524, "b": 6.43, "c": 22.632}, "sites": [["La", "2a", 0, 0, 0], ["La", "4i", 0, 0, 0.2015], ["La", "4i", 0, 0, 0.4067], ["Sb", "4j", 0.5, 0, 0.0992], ["Sb", "4j", 0.5, 0, 0.3048], ["S", "2d", 0.5, 0, 0.5]], "relaxed_in": "r²SCAN+rVV10", "starting_structure": "a calculated one from the Alexandria database"}, "values": {"sites": {"Sb1": {"isomer_shift_mm_per_s": 1.06, "quadrupole_coupling_mm_per_s": -0.6, "Vzz_1e21_V_per_m2": 1.38, "asymmetry": 0.56, "Vzz_axis": "along b (towards a neighbouring La)"}, "Sb2": {"isomer_shift_mm_per_s": 1.09, "quadrupole_coupling_mm_per_s": -0.13, "Vzz_1e21_V_per_m2": 0.31, "asymmetry": 0.02, "Vzz_axis": "along c"}}, "mean_isomer_shift_mm_per_s": 1.07}, "ground_state": {"method": "r²SCAN+rVV10", "program": "dft", "energy_above_hull_meV_per_atom": 25, "magnetic_order": "none"}, "notes_on_the_results": {"notes": ["At Sb1, a coarser mesh of k-points changes the quadrupole coupling by 0.04 mm/s.", "At Sb2, a coarser mesh of k-points changes the quadrupole coupling by 0.03 mm/s.", "By Löwdin's projections, Sb1's valence shell holds 1.53 s and 3.89 p electrons, of which the p orbital along the axis of Vzz holds 1.29 electrons, and the two across it 1.30 each on average; Sb2's valence shell holds 1.53 s and 3.89 p electrons, of which the p orbital along the axis of Vzz holds 1.30 electrons, and the two across it 1.30 each on average. These counts move charge from anions to cations, so they compare only between sites with like neighbours, and to about 0.03 electron. In our tests an imbalance of under 0.2 electron followed the gradient poorly. In a few test crystals an s electron was worth about −19 mm/s of shift, and a p electron +1."]}, "run_times": {"this_property": ["r²SCAN+rVV10 single point with electric field gradients, 2 runs (10 atoms): 28 s (560 k-points) and 57 s (1,280 k-points) on 16 vCPUs (Intel Xeon).", "r²SCAN+rVV10 single point (10 atoms, 336 k-points): 26 s on 16 vCPUs (Intel Xeon).", "Together these used 30 vCPU-minutes."]}}